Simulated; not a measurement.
{"series": "Al in place of the oxide's cation, in a stack of monoclinic HfO₂(010) between W(110) electrodes with 5.6 more O per nm², by its depth", "what_changes": "its depth", "about": "These values are gathered from the members' own records, and the series may have further members that aren't given here. A pair of members is compared in the methods that have both. The methods disagree on it if two put it in opposite orders, each by more than any stated margin, and it's otherwise too close to tell if one is within that margin. Signs are counted likewise. A percentage is null where the mean size is within the margin. Agreement between methods doesn't show that they're right.", "quantities": [{"quantity": "the formation energy at the electrode's Fermi level, with atoms from their elements, in eV", "methods_and_checks": ["Plane-wave PAW DFT, with waves that fade out about a cutoff of 510 eV and end at 561, a shifted 2×2×1 k-mesh and 0.2 eV of Gaussian smearing, extrapolated to none. The meta-GGA r²SCAN relaxed all the atoms, and so did the screened hybrid HSE06 for a defect that was put over 3.5 Å into the oxide. The other values, with the meta-GGA LAK's and the GGA PBEsol's, are single points on r²SCAN's structures. Each functional's last run had a search for lower electronic states, and a free spin unless a note says otherwise. A hybrid gives the oxide the widest gap of these, and is the least suited to the metal. Against 10 measured barriers for electrons, in stacks with stoichiometric interfaces, HSE06 was 1.34 eV off on average (42% of their size), mostly too low. That failed our check, as it did no better between like cases than predicting no change. Against 8 measured barriers for electrons, in stacks with oxidised interfaces, HSE06 was 0.80 eV off on average (25% of their size), mostly too low. That failed our check, as it did no better between like cases than predicting no change. A defect's shift of the barrier had the measured sign in 9 of 9 cases in HSE06, as a median over sites, though 7 of those medians were under 0.1 eV. No formation energy or size of a shift was checked. The cell is neutral, so any charge on the defect comes from the electrodes, whose Fermi level sets it. Every value is for this cell's 9.4 × 10¹³ defects per cm², with no correction to a lone defect. Inside the oxide that density favours smaller charges, lowers a positive defect's levels and raises a negative one's. No value has vibrations or temperature."], "members": [{"member": "3.0 Å from the electrode's outer plane at interface 1, in the monoclinic HfO₂, where Hf85 had six O", "note": "The barrier's shift is this form's, and not the defect's in general. In r²SCAN another form is 0.01 eV higher, and at this cell's density shifts it by −0.07 eV instead of +0.10.", "HSE06": 1.92, "LAK": 1.69, "r²SCAN": 1.83, "PBEsol": 1.81}, {"member": "10.6 Å from the electrode's outer plane at interface 2, in the monoclinic HfO₂, where Hf163 had seven O", "note": "Its charge state is −1 in HSE06, LAK and r²SCAN. In HSE06 the bonding also changed over 5 Å from the defect (W1–O238), which is particular to this model, and the bands' shifts include that dipole.", "HSE06": 2.51, "LAK": 2.34, "r²SCAN": 2.41}], "agreement": {"margin": 0.05, "all methods": {"on_each_member's_sign": {"agree": 2, "disagree": 0}, "on_each_pair's_order": {"agree": 1, "disagree": 0}}, "LAK against HSE06": {"on_each_member's_sign": {"agree": 2, "disagree": 0}, "on_each_pair's_order": {"agree": 1, "disagree": 0}, "mean_difference": -0.2, "mean_absolute_difference_as_percent_of_the_mean_size": 9.0, "mean_absolute_difference_in_changes_between_members_as_percent_of_their_mean_size": 10.2}, "r²SCAN against HSE06": {"on_each_member's_sign": {"agree": 2, "disagree": 0}, "on_each_pair's_order": {"agree": 1, "disagree": 0}, "mean_difference": -0.095, "mean_absolute_difference_as_percent_of_the_mean_size": 4.3, "mean_absolute_difference_in_changes_between_members_as_percent_of_their_mean_size": 1.7}}}]}